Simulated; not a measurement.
{"step": "MoF5* → MoF4* + F*", "covered_by": "NH*, 12 in the cell, or 10.7 a nm²", "face": "Mo(110)", "about": "Part of a network of reactions for the thermal atomic layer deposition of Mo on itself. The slab was cut from the crystal at rev-vdW-DF2's lattice (a = 3.149 Å), and is 6.7 Å thick, with its lowest 50% of atoms held. In rev-vdW-DF2's tests of this slab with Cl, CO and an adatom, a finer k-mesh than the energies' moved an energy of adsorption by up to 0.03 eV (1.5%), a wider cell (where the site was the same) by 0.02 eV (0.8%), and more held layers by 0.02 eV (0.9%), where the percentages are of those energies' mean size. ", "method": "Plane-wave PAW DFT in our DFT code. rev-vdW-DF2 made the structures and vibrations, from starts that learned potentials proposed, and r²SCAN+rVV10, optB88-vdW and RPBE are single points on those structures. optB88-vdW is close kin to rev-vdW-DF2, so their agreement shows little. RPBE has no dispersion, so it binds large fragments too weakly, to the slab and to each other. A star marks what is adsorbed. Energies are electronic, with no zero-point energy unless they say so. PET-MAD ran with D3 dispersion. The slab is Mo64, with its lowest 32 atoms held, in a cell of 1.12 nm² by 22.5 Å, with a dipole correction. Its k-mesh is 2×2 shifted for structures and 3×3 for energies, which are extrapolated from a Gaussian smearing of 0.2 eV. Each energy had a search for lower electronic states. rev-vdW-DF2's also tested for a magnet, and the other methods have spin only where it found one. In a bond or a structure the slab's atoms are marked (s) and the layer's (l), and z is from the slab's highest atom under the layer alone. Atoms count as bonded within 1.22 times the sum of their covalent radii plus 0.1 Å, and hollows of different stacking aren't told apart. Wavenumbers are with the slab held still, so by the reduced mass the stretch of a bond to one of its atoms is too low, by up to about half where that atom is much the lighter. The layer is held still too, so the stretch of a heavy atom's bond to one of its light atoms can be several times too low. The layer's copies are spectators, and whatever the equation names is added to them. Every structure has that same count, which stay whole on the slab but are arranged anew, and its energy is taken against the layer alone, as its own search arranged it, which needn't be the lowest way. What is added can squeeze the spectators into the rest of a small cell, which can cost more than on a wide face at this coverage. Only a metal atom that is added, bare or in a complex, may bond to spectators, and not if one of its ligands is their like. Any other bond to one counts as another species, and so as another step. Whether such a layer would form, or last at a process's temperature, isn't tested here. Each reactant and product is at its lowest found, in a cell of its own with the whole layer. But MoF5* was sought by landing the free molecule, so a lower form may lie behind a barrier. A path may pass through such a form, and the values still count from the given one.", "the_layer_alone_in_rev-vdW-DF2": {"copies_by_their_bonds": {"N to 3 Mo": 8, "N to 4 Mo": 4}}, "search": "The learned potential PET-MAD began 18 scans and 40 guesses with the bonds half made, tried tops in 80 further arrangements of the spectators, and refined the lowest. DFT tried 3 of its lowest paths, and a lower one may exist. Moves between sites, of the spectators too, are taken to be faster than the step.", "known_errors": ["Against 15 barriers of small molecules on Ru, Rh, Ir and NiAl, derived from measurements (three are those of functionals that match molecular beams, one of them RPBE), the mean absolute error was 0.41 eV (46% of the mean size) in rev-vdW-DF2, 0.50 (55%) in r²SCAN+rVV10, 0.35 (39%) in optB88-vdW and 0.16 (18%) in RPBE. On average rev-vdW-DF2 put the 7 from the gas 0.56 eV (77%) too low, the 5 splittings on the surface 0.29 eV (31%) too low and the 3 recombinations 0.28 eV (22%) too high. In rev-vdW-DF2, 29 differences between them of over 0.2 eV (0.87 on average) were 58% off, and 86% had the right sign. So rev-vdW-DF2 missed our pass mark (0.2 eV and 25%, with differences under 50% off and 85% right in sign). RPBE met it. Trends between faces are barely tested. No measured case had a halogen, a precursor or a large ligand, or was on Mo or a silicide.", "In all 26 whole reactions that were checked against tabulated enthalpies (of metal halides, carbonyls and RuO₄), all four methods put the way from the gaseous precursor to the film too far uphill, by a mean 1.6 to 1.9 eV a molecule (47% to 57% of the mean size). Their spread doesn't show this error, and how it's shared among the steps is unknown.", "That check is of clean faces. Among spectators only two values were checked, water's binding among O on Ru and CO's barrier to burning among O on Rh (with 0.44 of a layer, against the measured 0.5), and the mean absolute error was 0.18 eV (20% of the mean size) in rev-vdW-DF2, 0.33 (37%) in r²SCAN+rVV10, 0.18 (21%) in optB88-vdW and 0.27 (30%) in RPBE. These are too few for a pass.", "A lower arrangement may exist. A fragment that is no step's reactant has seldom had such a start.", "Of 161 random states and tops on covered faces, a search twice as long from another seed found one lower by over 0.1 eV for 29 (18%), by 1.12 eV at most, and only a higher one for 25. It found one for 1 of the 2 that had none.", "In 14 random cases with no spin in the narrower cells, VASP's r²SCAN+rVV10 gave the saddles' heights over their two ends within 0.008 eV of this program's on average (1.0% of their mean size), and 0.04 eV at worst."], "outcome": "The top is a saddle that was converged on DFT's forces, with a negative curvature along its mode. DFT relaxations from its two sides gave the structures before and after it. Those could stop at 0.05 eV/Å, so either may be a shelf and no true minimum.", "top_above_the_reactants_eV": {"covered": {"rev-vdW-DF2": 0.61, "r²SCAN+rVV10": 0.48, "optB88-vdW": 0.58, "RPBE": 0.57, "range": "0.13 eV, 23% of their mean size (0.13 eV without RPBE)"}, "clean": {"rev-vdW-DF2": 0.09, "r²SCAN+rVV10": 0.08, "optB88-vdW": 0.09, "RPBE": 0.13}}, "top_above_the_free_molecule_eV": {"covered": {"rev-vdW-DF2": -1.96, "r²SCAN+rVV10": -2.46, "optB88-vdW": -2.08, "RPBE": -0.3, "range": "2.16 eV, 127% of their mean size (0.50 eV without RPBE)", "signs": "agree"}, "clean": {"rev-vdW-DF2": -3.91, "r²SCAN+rVV10": -4.44, "optB88-vdW": -3.99, "RPBE": -2.49}}, "rise_of_the_top_from_the_clean_face_eV": {"rev-vdW-DF2": 1.94, "r²SCAN+rVV10": 1.98, "optB88-vdW": 1.92, "RPBE": 2.19, "range": "0.27 eV, 13% of their mean size (0.06 eV without RPBE)", "signs": "agree"}, "entrance": "PET-MAD pressed the molecule through the layer onto the slab and lifted it off in several ways, and DFT relaxed only the highest point of the lowest one or two, with the height of its centre held and springs that keep its bonds from stretching far, which can raise it. A point whose layer then moved by over 0.8 Å is passed over, so the easiest way in may be lower. It lay 4.2 Å from the slab, and at -1.10 eV against the free molecule in rev-vdW-DF2. So no clear barrier over the gas was seen, but the potential may hide one further in.", "rates": {"about": "By transition-state theory, at kT/h over the highest in free energy of the top and the two sides, with no tunnelling, diffusion or count of equivalent paths. Where two fragments meet, a constant is per site, and is to be multiplied by both coverages. The adsorbate's atoms vibrate harmonically on a rigid slab, with imaginary modes and those under 50 cm⁻¹ raised to that, which understates the entropy of what is loosely bound. They leave out the layer's own vibrations and the entropy of its arrangements. The products apart have no energy here, so no rise to them is counted.", "°C": [200, 300, 400], "forward": {"rev-vdW-DF2_zero_point_change_to_the_top_eV": -0.01, "rev-vdW-DF2_prefactor_over_the_top_at_300_°C_per_s": "8.1e+12", "log10_rate_constant_per_s": {"rev-vdW-DF2": [6.5, 7.6, 8.4], "r²SCAN+rVV10": [7.9, 8.8, 9.5], "optB88-vdW": [6.8, 7.9, 8.7], "RPBE": [7.0, 8.0, 8.8], "range": [1.4, 1.2, 1.1], "range_without_RPBE": [1.4, 1.2, 1.1]}}, "from_the_gas": {"about": "Of an ideal gas that is trapped at every collision, and then either leaves or takes this step, on 15 sites a nm². It assumes a free way to where the path begins, which may be a ready hole in the layer, so the real chance may be orders of magnitude lower.", "collisions_per_site_and_s_at_10_Pa": [5800.0, 5300.0, 4900.0], "log10_chance_per_collision_if_the_way_in_is_free": {"rev-vdW-DF2": [0.0, 0.0, 0.0], "r²SCAN+rVV10": [0.0, 0.0, 0.0], "optB88-vdW": [0.0, 0.0, 0.0], "RPBE": [-3.8, -4.2, -4.4], "range": [3.8, 4.2, 4.4], "range_without_RPBE": [0.0, 0.0, 0.0]}}}, "in_rev-vdW-DF2": {"apart": {"MoF5*": "Mo to 3 Mo; F to 1 Mo; F to 2 Mo; Mo to a spectator's N"}, "along_the_path": {"before": {"eV_against_the_top_on_the_structures_mesh": -0.31, "parting_Mo1–F3_Å": 2.24, "bonded": "Mo to 3 Mo; F to 1 Mo; F to 3 Mo"}, "top": {"eV_against_the_top_on_the_structures_mesh": 0.0, "parting_Mo1–F3_Å": 3.01, "bonded": "Mo to 3 Mo; F to 1 Mo; F to 3 Mo; Mo to a spectator's N"}, "after": {"eV_against_the_top_on_the_structures_mesh": -0.01, "parting_Mo1–F3_Å": 3.12, "bonded": "Mo to 3 Mo; F to 1 Mo; F to 3 Mo; Mo to a spectator's N"}}, "at_the_top": {"bonds_to_the_slab_Å": {"Mo1–Mo(s)": [2.65, 3.09, 3.1], "F2–Mo(s)": [2.23], "F3–Mo(s)": [2.15, 2.17, 2.24]}, "own_bonds_Å": {"Mo1–F2": 2.04, "Mo1–F4": 1.89, "Mo1–F5": 1.94, "Mo1–F6": 1.92}, "bader_charge_e": -1.47, "bader_charges_e": {"Mo1": 1.82, "F2": -0.7, "F3": -0.69, "F4": -0.6, "F5": -0.64, "F6": -0.65}, "work_function_eV": {"the_layer_alone": 2.9, "with_it": 4.34}, "moment_of_the_cell_μB": 0.73, "wavenumbers_cm-1": "29 51 83 109 157 176 188 216 238 247 253 299 348 404 429 518 554 595", "to_the_nearest_spectators_Å": ["Mo1–N(l) 2.60", "F3–N(l) 2.66", "F2–N(l) 2.68"], "structure_Å": "Mo1 0.00 0.00 2.37; F2 0.84 -1.85 2.23; F3 -2.81 -0.27 1.33; F4 -1.43 -0.81 3.30; F5 1.50 0.30 3.55; F6 -0.70 1.66 3.03; Mo(s) -1.47 -1.21 -0.07; Mo(s) 1.38 -1.56 0.09; Mo(s) 0.41 1.15 0.02; Mo(s) -4.33 -0.97 -0.05; Mo(s) -2.34 1.37 -0.12; N(l) 2.19 0.24 0.98; N(l) -3.59 2.27 1.21; N(l) 3.16 -2.36 0.98"}}, "notes": ["The top's structure and vibrations were found without spin. Its single point has spin, which lowers it by 0.03 eV in rev-vdW-DF2."], "doubts": ["Some of these results are doubtful; see the notes after them."], "notes_on_the_results": {"doubts": ["In rev-vdW-DF2 1 of 6 starts of MoF5* didn't stay as they were. The lowest of those became MoF4* + F*, 0.72 eV above the given state, which may be short-lived.", "On PET-MAD 8 of 56 starts of MoF5* broke up, so it may split where it reaches the slab, as most of those starts put it in a ready hole in the layer. Its state is only the lowest that stayed whole.", "In rev-vdW-DF2 4 of 5 starts of MoF5* on the clean face didn't stay as they were. The lowest of those became MoF4* + F*, 0.76 eV below the given state, which may be short-lived.", "On PET-MAD 55 of 64 starts of MoF5* on the clean face broke up, so it may split as it lands. Its state is only the lowest that stayed whole.", "On a rigid slab the saddle has no imaginary mode, so its lowest one is left out of the rates."]}, "run_times": ["a search for a fragment's layers with the learned potential PET-MAD (100 atoms): 1,037 s on 16 vCPUs (AMD EPYC).", "anneals by molecular dynamics, and relaxations with a learned potential, and not DFT (88 atoms): 86 s on one shared H100.", "relaxations with a learned potential, and not DFT (88 atoms): 1 s on one shared H100.", "rev-vdW-DF2 relaxation of a slab in our DFT code, 5 runs (88 atoms): 40 to 48 s each on 16 vCPUs (AMD EPYC).", "rev-vdW-DF2 single point on a slab in our DFT code, with a search for lower electronic states, 3 runs (88 to 94 atoms): 32 to 546 s each on 16 vCPUs (AMD EPYC).", "a search for a fragment's poses with the learned potential PET-MAD (70 atoms): 391 s on 16 vCPUs (AMD EPYC).", "a search for a step's saddles with the learned potential PET-MAD, 2 runs (70 to 94 atoms): 456 to 1,336 s each on 16 vCPUs (AMD EPYC, Intel Xeon).", "a search for a fragment's poses among spectators with the learned potential PET-MAD (94 atoms): 898 s on 16 vCPUs (AMD EPYC).", "rev-vdW-DF2 search for a saddle and its ends in our DFT code, with the learned potential PET-MAD choosing the steps (94 atoms): 930 s on 16 vCPUs (AMD EPYC).", "r²SCAN+rVV10 single point on a slab in our DFT code, with a search for lower electronic states, 2 runs (88 to 94 atoms): 137 to 565 s each on 16 vCPUs (AMD EPYC).", "optB88-vdW single point on a slab in our DFT code, with a search for lower electronic states, 2 runs (88 to 94 atoms): 36 to 291 s each on 16 vCPUs (AMD EPYC).", "RPBE single point on a slab in our DFT code, with a search for lower electronic states, 2 runs (88 to 94 atoms): 51 to 245 s each on 16 vCPUs (AMD EPYC).", "rev-vdW-DF2 force constants of an adsorbate by finite differences in our DFT code (94 atoms): 604 s on 16 vCPUs (AMD EPYC)."]}